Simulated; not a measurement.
{"formula": "K2TiTeO6", "space_group": "R3", "property": "effective masses", "method": {"name": "r²SCAN without spin–orbit coupling or phonons, as the bare bands' conductivity masses, averaged over each edge's carriers at 300 K", "program": "The DFT code and BoltzTraP2 26.3.1", "known_error": "We have no test on bands as narrow as its holes', whose masses depend strongly on the functional, and whose real carriers often hop as small polarons, while in our tests the electrons' masses of 12 semiconductors were 8% off HSE06's."}, "notes": ["A carrier's mass is the harmonic mean over directions.", "The distance to the next band is the least at one k-point, among the states within 0.1 eV of the edge.", "Values are capped at 50 mₑ. A heavier mass is only rough, and the interpolation's noise can make it far too light.", "Coordinates of k are in the reciprocal axes of the conventional cell.", "The remaining notes are on the crystal's structure and ground state.", "The gap in r²SCAN is typically 20 to 30% too narrow, by our tests."], "caution": "Some of these results are doubtful; see the notes after them.", "structure": {"cell": {"a": 5.314, "c": 18.07}, "sites": [["K", "3a", 0, 0, 0], ["K", "3a", 0, 0, 0.2816], ["Ti", "3a", 0, 0, 0.4779], ["Te", "3a", 0, 0, 0.8022], ["O", "9b", -0.0003, 0.407, 0.0771], ["O", "9b", 0.074, 0.7296, 0.5334]], "relaxed_in": "r²SCAN", "starting_structure": "a calculated one, made by putting other elements into a structure from the Materials Project or the Crystallography Open Database and relaxing it with the learned potential PET-OMat"}, "values": {"electron_mass_mₑ": 1.1, "electron_masses_by_direction_mₑ": {"in the ab plane": 0.7, "along c": "over 50"}, "electron_density_of_states_mass_mₑ": 2.2, "effective_density_of_conduction_states_at_300_K_per_cm3": 8.4e+19, "conduction_bottom_at": "Γ", "distance_to_the_next_conduction_band_eV": 1.37, "hole_mass_mₑ": 22, "hole_masses_by_direction_mₑ": {"in the ab plane": 18, "along c": 38}, "hole_density_of_states_mass_mₑ": 29, "effective_density_of_valence_states_at_300_K_per_cm3": 4e+21, "valence_top_at": "zone-boundary point k = (0, 0.5, 1)", "distance_to_the_next_valence_band_eV": 0.05}, "ground_state": {"method": "r²SCAN", "program": "dft", "energy_above_hull_meV_per_atom": 0, "magnetic_order": "none"}, "notes_on_the_results": {"notes": ["Electrons, whose edge lies at Γ: 0.70 mₑ in the ab plane and 170 along c, with a harmonic mean of 1.05. Their density-of-states mass, with all bands and valleys, is 2.25 mₑ. At the edge's own wavevector, the next band lies 1.47 eV higher. Among the states within 0.1 eV of the edge, that vertical distance falls to about 1.37 eV.", "HSE06 puts the valence top near k = (0, 0.45, 0.33), so the holes' masses may differ from these."]}, "run_times": {"this_property": ["r²SCAN single point with band energies, 2 runs (10 atoms, 81 k-points): 7 s (bands at 1 k-point) and 14 s (bands at 74 k-points) on 4 vCPUs (Intel Xeon).", "r²SCAN single point with band energies, 4 runs (10 atoms, 81 k-points): from 10 s to 16 s (both of those: bands at 320 k-points) on 16 vCPUs (AMD EPYC), summing to 49 s.", "BoltzTraP2, band interpolation and Boltzmann transport (10 atoms, 6 bands, 546 irreducible k-points): 11 s on 4 vCPUs (AMD EPYC).", "Together these used 15 vCPU-minutes."]}}